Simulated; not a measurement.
{"formula": "KLaSiSe4", "space_group": "P2_1", "property": "electronic permittivity and Born charges", "method": {"name": "HSE06 perturbation theory, with the ions held, on the structure from r²SCAN+rVV10", "program": "dft", "known_error": "In our tests of HSE06 on 19 crystals without moments, the electronic permittivity was typically 2% from the measured one, and at worst 35% too low."}, "notes": ["The indices and the reflectance, at normal incidence, hold well below the gap and above the vibrations, and the polarisability is by Clausius and Mossotti's relation. A single permittivity is a mean over directions, and the single index and the reflectance follow from the mean electronic permittivity. The principal indices are listed lowest first, and the birefringence is their spread.", "Tensors have x along a and y in the plane of a and b, and a Born tensor is that of the atom at its site's listed position, with a row for each direction of the field. An element's sites are numbered in the structure's order.", "The structure's stability wasn't tested in HSE06.", "The remaining notes are on the crystal's structure and ground state.", "The gap in r²SCAN+rVV10 is typically 20 to 30% too narrow, by our tests."], "caution": "Some of these results are doubtful; see the notes after them.", "values": {"electronic_permittivity": 4.9, "refractive_index": 2.21, "principal_refractive_indices": [2.043, 2.278, 2.312], "birefringence": 0.269, "reflectance_below_the_gap": 0.143, "electronic_polarisability_Å3_per_formula_unit": 27.2, "electronic_permittivity_tensor": [[5.34, 0, -0.06], [0, 5.19, 0], [-0.06, 0, 4.18]], "born_charges_e": [{"site": "K", "mean": 1.39, "tensor": [[1.19, 0, -0.01], [0, 1.22, 0], [-0.09, -0.03, 1.77]]}, {"site": "La", "mean": 3.5, "tensor": [[4.49, 0, -0.11], [0.03, 3.71, -0.01], [0.15, 0.16, 2.29]]}, {"site": "Si", "mean": 2.12, "tensor": [[2.72, 0.06, -0.05], [0.03, 2.2, 0.3], [-0.42, 0.03, 1.45]]}, {"site": "Se1", "mean": -1.74, "tensor": [[-2.43, 0.07, 0.17], [0.08, -1.05, 0.03], [0.34, 0.08, -1.75]]}, {"site": "Se2", "mean": -1.83, "tensor": [[-2.23, 0.29, -0.19], [0.29, -1.81, -0.26], [-0.15, -0.14, -1.45]]}, {"site": "Se3", "mean": -1.69, "tensor": [[-1.84, 0.05, 0.02], [0, -2.07, 0.18], [0.07, 0.08, -1.17]]}, {"site": "Se4", "mean": -1.74, "tensor": [[-1.89, -0.02, 0.17], [-0.05, -2.2, 0.23], [0.11, 0.17, -1.15]]}]}, "structure": {"cell": {"a": 6.812, "b": 6.967, "c": 8.915, "beta": 107.93}, "sites": [["K", "2a", 0.2325, 0, 0.4342], ["La", "2a", 0.2688, 0.0103, 0.947], ["Si", "2a", 0.2877, 0.4829, 0.1892], ["Se", "2a", 0.0922, 0.4814, 0.3506], ["Se", "2a", 0.099, 0.449, 0.9305], ["Se", "2a", 0.4769, 0.7411, 0.7611], ["Se", "2a", 0.4883, 0.75, 0.2269]], "relaxed_in": "r²SCAN+rVV10", "starting_structure": "a calculated one from the Materials Project"}, "ground_state": {"method": "r²SCAN+rVV10", "program": "dft", "energy_above_hull_meV_per_atom": 0, "magnetic_order": "none"}, "notes_on_the_results": {"notes": ["Those differ slightly, which adds to the error of any difference between the runs, and can by itself fail a check.", "The field's k-mesh was a little too coarse. So HSE06's response is corrected by two thirds of the change that r²SCAN shows from that mesh to a converged one, since HSE06's electronic permittivity changed by about that share in our tests. Uncorrected, the mean electronic permittivity is 4.81."]}, "run_times": {"this_property": ["HSE06 single point (14 atoms, 12 k-points): 23 s on 16 vCPUs (AMD EPYC).", "HSE06 DFPT permittivity and Born charges with their ground state (14 atoms, 12 k-points): 16 min on 16 vCPUs (AMD EPYC).", "r²SCAN DFPT permittivity and Born charges with their ground state (14 atoms, 12 k-points): 72 s on 16 vCPUs (AMD EPYC).", "r²SCAN DFPT permittivity and Born charges with their ground state (14 atoms, 40 k-points, further k-points of its own for the field's response): 36 s on 16 vCPUs (AMD EPYC).", "Together these used 4.9 vCPU-hours."]}}